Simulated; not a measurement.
{"formula": "Sc2HfAlC", "space_group": "P4/mmm", "property": "surface energy and work function", "of": {"face": "(1 0 1)", "terminations": ["ScHf, with ScAlC at 1.58 Å beneath it as cut", "ScAlC, with ScHf at 1.58 Å beneath it as cut"]}, "method": {"name": "r²SCAN on a slab", "program": "dft", "known_error": "In our r²SCAN tests, work functions were 0.2 eV too low on average and up to 0.7 (37 faces of 16 crystals), and five elements' mean surface energies within 21% of measurement; compounds' are untested."}, "notes": ["The surface stress is rough: in our test on one face of a metal, it went from 0.8 to 1.9 N/m with the mesh and the thickness.", "The cut breaks 14.2 Sc–Al (3.16 Å), 14.2 Sc–Hf (3.16 Å), 7.1 Hf–Al (3.16 Å), 7.1 Sc–Sc (3.16 Å), 3.5 Hf–C (2.24 Å) and 3.5 Sc–C (2.23 Å) bonds per nm², for the two new faces together.", "The slab's two sides differ, so its energy and stress are their means, and any pair of numbers is in the order of the terminations.", "The slab is bare and stoichiometric. A learned potential (PET-OMat) chose its cut and starting positions, from which r²SCAN relaxed it, with its middle held. A reconstruction may have been missed, and no other thickness was tried.", "The values leave out spin–orbit coupling."], "structure": {"cell": {"a": 4.466, "c": 4.481}, "sites": [["Sc", "2e", 0, 0.5, 0.5], ["Hf", "1a", 0, 0, 0], ["Al", "1c", 0.5, 0.5, 0], ["C", "1b", 0, 0, 0.5]], "relaxed_in": "r²SCAN", "starting_structure": "a calculated one from the Alexandria database", "slab": {"atoms": 25, "thickness_A": 15.8, "surface_cell": {"a": 4.47, "b": 6.33, "gamma": 90.0}}}, "values": {"mean_surface_energy_J_per_m2": 2.32, "work_function_eV": [3.17, 3.56], "mean_tensile_surface_stress_averaged_over_directions_N_per_m": 1.2, "outer_atoms_move_out_from_slab_middle_A": [{"Sc": 0.03, "Hf": -0.16}, {"Al": -0.33, "Sc": 0.13, "C": -0.11}]}, "ground_state": {"method": "r²SCAN", "program": "dft", "energy_above_hull_meV_per_atom": 31, "magnetic_order": "none"}, "notes_on_the_results": {"notes": ["Another cut of this face gives 2.23 J/m², as the mean of its two sides.", "Another cut of this face gives 2.33 J/m²."]}, "run_times": {"this_property": ["The learned potential PET-OMat, first guess at the structure, which DFT may not use (5 atoms): 8 s on 4 vCPUs (AMD EPYC).", "The learned potential PET-OMat, screening and relaxations of candidate slabs, 3 runs (at most 112 atoms): from 34 s (1 face) to 2.6 min (12 faces) on 16 vCPUs, summing to 3.8 min.", "r²SCAN relaxation in a fixed cell, 5 runs (cell with vacuum): from 23 s (15 atoms, 81 k-points, 5 steps) to 5.8 min (50 atoms, 27 k-points, 6 steps) on 16 vCPUs (Intel Xeon), summing to 9.5 min.", "r²SCAN single point, 6 runs: from 26 s (10 atoms, 1,323 k-points) to 4.5 min (50 atoms, 65 k-points, cell with vacuum) on 16 vCPUs (Intel Xeon), summing to 9.3 min.", "r²SCAN single point, 4 runs: from 33 s (5 atoms, 2,535 k-points) to 87 s (15 atoms, 169 k-points, cell with vacuum) on 4 vCPUs (Intel Xeon), summing to 3.9 min.", "Together these used 6.3 vCPU-hours.", "These runs were for 5 cuts of its faces together."]}}